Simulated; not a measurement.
{"formula": "MgScO(BO3)", "space_group": "Pnma", "property": "band gap", "method": {"name": "HSE06, without phonons or spin–orbit coupling, but for the values that name the coupling", "program": "dft"}, "notes": ["HSE06's band edges were sought on its k-mesh, at points where the ground state's bands lie at or near their edges, and where its own levels pointed to a narrower gap. So a place that symmetry doesn't fix is usually taken from those bands, and is only rough.", "Coordinates of k are in the reciprocal axes of the conventional cell."], "caution": "The crystal's structure or ground state is in some doubt; see the notes after the results.", "structure": {"cell": {"a": 9.483, "b": 3.23, "c": 9.336}, "sites": [["Mg", "4c", 0.0961, 0.25, 0.1889], ["Sc", "4c", 0.112, 0.25, 0.5887], ["B", "4c", 0.1785, 0.25, 0.8759], ["O", "4c", 0.0139, 0.25, 0.3878], ["O", "4c", 0.0367, 0.25, 0.8502], ["O", "4c", 0.234, 0.25, 0.0129], ["O", "4c", 0.2655, 0.25, 0.756]], "relaxed_in": "r²SCAN", "starting_structure": "a calculated one from the Open Quantum Materials Database"}, "values": {"band_gap_eV": 6.42, "gap_type": "direct", "valence_top_at": "near k = (0.33, 0, 0)", "conduction_bottom_at": "near k = (0.33, 0, 0)", "least_direct_gap_eV": 6.42, "band_gap_with_spin_orbit_eV": 6.42}, "ground_state": {"method": "r²SCAN", "program": "dft", "energy_above_hull_meV_per_atom": 0, "band_gap_eV": 5.1, "magnetic_order": "none"}, "notes_on_the_results": {"notes": ["The valence bands are as high at the zone-boundary point k = (0.5, 0, 0), to within 0.01 eV.", "Spin–orbit coupling doesn't change the gap in r²SCAN on this structure, and so is taken not to change HSE06's.", "The remaining notes are on the crystal's structure and ground state.", "Learned potentials relaxed some other structures of this formula and put them higher, and DFT didn't calculate them, so one may still be lower."], "on_the_method": {"known_error": "In our tests on 19 crystals other than halides to which it gave over 6 eV, HSE06 missed the measured gap, mostly an edge of absorption, by 0.65 eV on average, and was usually too narrow."}}, "run_times": {"this_property": ["HSE06 single point with band energies (28 atoms, 24 k-points, bands at 6 k-points): 31 s on 16 vCPUs (AMD EPYC).", "r²SCAN+SOC single point with band energies (28 atoms, 32 k-points, with a search for the band edges over many further k-points): 24 s on 16 vCPUs (AMD EPYC).", "Together these used 15 vCPU-minutes.", "Of these, the runs added for a study of the band edges with spin–orbit coupling (methods run: r²SCAN+SOC) used 6.4 vCPU-minutes.", "A calculation may also rest on runs that weren't added for it."]}}